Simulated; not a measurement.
{"formula": "Ti4Ta2Si3C3", "space_group": "C2/c", "property": "Bader charges", "method": {"name": "r²SCAN, with Bader's analysis of the density", "program": "our DFT code", "known_error": "In our tests on over 100 crystals, our DFT code's and VASP's mean charges of an element differed by 0.01 e in the median, and by about 0.3 e at most, in perchlorates, where our DFT code's match a calculation with all the electrons."}, "notes": ["A Bader charge is not an oxidation state: in a salt it's usually smaller, and in an alloy it also counts how the atoms share the space.", "Our own script averages the atoms' charges, and gives any maximum of the density on a bond between two like atoms of a non-metal or metalloid to those atoms.", "Electrons between the atoms, as in an electride, count as an atom's unless the density has a maximum there.", "The values leave out spin–orbit coupling."], "values": {"mean_charges_e": {"Ti": 1.51, "Ta": 1.48, "Si": -1.03, "C": -1.98}, "mean_basin_volumes_Å3": {"Ti": 9.0, "Ta": 13.2, "Si": 19.5, "C": 12.0}}, "structure": {"cell": {"a": 9.211, "b": 5.319, "c": 13.15, "beta": 103.53}, "sites": [["Ti", "8f", 0.1142, 0.082, 0.0926], ["Ti", "8f", 0.2184, 0.0841, 0.4074], ["Ta", "8f", 0.0519, 0.4159, 0.9037], ["Si", "4e", 0, 0.9336, 0.25], ["Si", "8f", 0.1751, 0.4084, 0.2499], ["C", "4c", 0.25, 0.25, 0], ["C", "8f", 0.0835, 0.2496, 0.5]], "relaxed_in": "r²SCAN", "starting_structure": "a calculated one from the Open Quantum Materials Database"}, "ground_state": {"method": "r²SCAN", "program": "our DFT code", "energy_above_hull_meV_per_atom": 42, "magnetic_order": "none"}, "run_times": {"this_property": ["Our DFT code, r²SCAN single point with Bader charges (24 atoms, 288 k-points): 33 s on 16 vCPUs (AMD EPYC)."]}}